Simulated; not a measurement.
{"formula": "La2AgZn7", "space_group": "P-4m2", "property": "orbital make-up of the electronic states", "method": {"name": "r²SCAN, with Löwdin's projections of the states", "program": "our DFT code", "known_error": "In our tests on 61 crystals, our DFT code and VASP agreed within 0.05 eV on a centre and 1 point on a share nine times in ten, but another choice of orbitals often changes a share by 10 to 60% of itself, and typically moves a centre by 0.1 eV, or by 0.3 for an early metal's d and 0.7 for a metal's p."}, "notes": ["Our DFT code projects the states on free atoms' orbitals, made orthogonal by Löwdin's method, and our own script averages over energy, so counts and shares are approximate.", "A shell's centre is the mean energy of the middle 80% of its filled states, over all its element's atoms, and its marks are the means around their 10% and 90% points. Its count includes its share of the bonds, so a formally empty shell has one too.", "In our tests against measurement (in arXiv:1505.05245 and arXiv:2007.11150), r²SCAN put the d states of Zn and Cd 1.6 to 3.2 eV too high.", "Energies are from the Fermi level, and states are counted down to −12 eV, or −17 for La 5d and Zn 3d. A shell may have gaps between its marks, so its centre is a mean and needn't be a level. Weight in a distant band can pull a mark far out, and the centre too.", "Densities of states are of both spins, and are converged to about 5%, except beside narrow peaks and in dips. Those at the Fermi level are averaged over about 0.1 eV, so beside a steep edge they take in its tail.", "The d shell of La is wide enough to take in part of the neighbours' states, so its weight in the filled states and at the Fermi level can be too high.", "The f shell of La is empty in the free atom, so its count is mixed in from other states, and its weight in the filled states and at the Fermi level depends much on the projection."], "caution": "Some of these results are doubtful; see the notes after them.", "structure": {"cell": {"a": 4.417, "c": 10.118}, "sites": [["La", "2g", 0, 0.5, 0.2556], ["Ag", "1a", 0, 0, 0], ["Zn", "1b", 0.5, 0.5, 0], ["Zn", "1c", 0.5, 0.5, 0.5], ["Zn", "1d", 0, 0, 0.5], ["Zn", "2g", 0, 0.5, 0.6257], ["Zn", "2g", 0, 0.5, 0.8675]], "relaxed_in": "r²SCAN", "starting_structure": "a calculated one from the Alexandria database"}, "values": {"filled_shells": {"La 5d": {"electrons_per_atom": 2.8, "centre_eV": -1.85, "lower_mark_eV": -6.0, "upper_mark_eV": -0.2}, "La 4f": {"electrons_per_atom": 0.2, "centre_eV": -1.38, "lower_mark_eV": -5.2, "upper_mark_eV": -0.2}, "Ag 4d": {"electrons_per_atom": 9.8, "centre_eV": -5.16, "lower_mark_eV": -6.4, "upper_mark_eV": -4.3}, "Zn 3d": {"electrons_per_atom": 10.0, "centre_eV": -7.3, "lower_mark_eV": -7.7, "upper_mark_eV": -6.8}}, "states_at_the_fermi_level_per_eV_per_atom": 0.77, "mean_states_per_eV_per_atom_in_ranges_from_the_fermi_level": {"−1.5 to 0 eV": 0.52, "−0.3 to 0 eV": 0.72, "0 to 0.3 eV": 0.62, "0 to 1.5 eV": 0.42}, "shares_at_the_fermi_level_percent": {"La 5d": 50, "La 4f": 3, "Zn 3d": 1, "Ag 4d": 1, "the rest": 45}, "states_at_the_fermi_level_per_eV_per_atom_of_its_element": {"La 5d": 1.96, "La 4f": 0.12, "Ag 4d": 0.059, "Zn 3d": 0.012}}, "ground_state": {"method": "r²SCAN", "program": "our DFT code", "energy_above_hull_meV_per_atom": 24, "magnetic_order": "none"}, "notes_on_the_results": {"notes": ["Within 1.5 eV of the Fermi level the density of states, per eV and atom and averaged over about 0.1 eV, is highest (0.77) at the Fermi level. It stays above half of that from −1.08 to +0.62 eV. Within 1.5 eV of the Fermi level it is lowest (0.28) at +1.35 eV.", "The rest of the states lies in shells that aren't named, such as most elements' outer s, or in no orbital, as between the atoms. At the Fermi level it is so large that the named shells are a poor description. Most metals' empty p shells aren't projected on, so their neighbours' counts and shares take in part of that weight."]}, "run_times": {"this_property": ["Our DFT code, r²SCAN single point with density of states (10 atoms, 256 k-points, 1,575-point k-mesh for the density of states): 28 s on 16 vCPUs (AMD EPYC)."]}}